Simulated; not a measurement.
{"molecule": "nHexNH2", "what": "How hexylamine ionises, takes up an electron and breaks into ions, in the gas", "formula": "C6H15N", "smiles": "CCCCCCN", "about": "Each species is calculated as one molecule in vacuum, in its lowest form found. Molecules are chosen to fill series, and some have never been made.", "series": ["The ions of the primary amines RNH2, in the gas", "Ions by the loss of CH2NH2 from the primary amines RNH2, in the gas", "Ions by the loss of NH2 from the primary amines RNH2, in the gas", "Ions by the loss of H from the primary amines RNH2, in the gas"], "method": {"program": "PySCF 2.15.1, with density fitting. Our own code converges most of its orbitals, by direct minimisation, moves the atoms, and does some of its sums in a faster order.", "structures": "Relaxed in ωB97X-D3(BJ) and def2-TZVP (def2-SVP on C and H past 12 atoms), with core potentials beyond Kr, and with diffuse s and p functions for an anion. Differences of its forces gave the harmonic vibrations. Hirshfeld's charges and spins rest on spherical, spin-restricted Hartree–Fock atoms in their ground configurations, with fractional fillings.", "search": "A neutral's shapes, conformers and spins were searched with the learned potential OrbMol-v2, and then with DFT. Each ion was relaxed in its likely spins, first in def2-SVP, from the neutral's structure, from forms that the potential proposed and, with up to 8 atoms, from stretched and bent ones. It's the lowest form that any start reached, even if its bonds changed. Other isomers weren't searched for, and may lie lower.", "energies": "Differences of single points on those structures, with all electrons and scalar relativity (X2C), in x2c-TZVPPall with diffuse s, p and d functions (on H, x2c-TZVPall with a diffuse s). Each electronic state is the lowest found in ωB97X-D3(BJ), and the other methods start from it. Open shells are unrestricted, and so is a singlet where that was found to lower it. The main method is ωB97M-V, whose VV10 term is added after convergence, and B2GP-PLYP is a double hybrid. Each species has the spin that is lowest in ωB97M-V, unless all three other functionals put another lower. PBE0, and r²SCAN more so, tend to spread a hole or an extra electron too widely, which makes such ions too stable. An anion counts only if it holds its electron, in ωB97M-V and at its own structure, since the energy of one that doesn't depends on the basis.", "CCSD(T)": "On BHandHLYP's determinant of the same state, in x2c-QZVPPall with diffuse s to f functions (on H, x2c-TZVPPall with diffuse s and p). The empty orbitals are cut to the natural ones with fillings over about 10⁻⁴, and MP2 adds the rest. The valence is correlated, with the outer core of groups 1 to 12 and the filled d shell of groups 13 and 14. It isn't extrapolated to a complete basis.", "shared_terms": "Every method's value includes the same spin–orbit shift, from two-component X2C with Boettger's screening, in a split-valence basis, with 30% exact and 70% non-collinear Slater exchange, whose spin part is scaled where a transition metal's spin would otherwise change. In tests that scaling itself lowered a state by up to 0.14 eV (2% of an ionisation energy), and which states had it isn't recorded. The shift can also miss much of a degenerate level's lowering, which matters most in small radicals of heavy metals. Adiabatic values and thresholds are for 0 K, with the same unscaled zero-point energies. Vertical ones have none. An affinity is positive where the anion lies below the neutral.", "neutrals_whose_search_was_refined_in_PBE0-D3(BJ)_in_dft": ["NH2", "C2H5"]}, "checks_against_measurements": ["On 58 measured vertical ionisation energies of main-group molecules (all closed-shell, and mostly halides, hydrides and organics), ωB97M-V is off by a mean of 0.14 eV (1.3%), which passes the limit of 3% that was set beforehand, as do its trends. Its mean signed error is -0.7%, and its largest is 0.64 eV. Its differences between related molecules are 8% off, and 123 of the 123 that are clearly not zero have the right sign. The other methods' mean errors are PBE0-D3(BJ) 2.6% on 58, r²SCAN-D4 3.9% on 58, B2GP-PLYP-D3(BJ) 1.5% on 58, CCSD(T) 0.8% on 57.", "On 34 measured adiabatic ionisation energies of main-group molecules (mostly small hydrides, halides and alkyls, and none of Ga, In, Sn or Zn), ωB97M-V is off by a mean of 0.16 eV (1.6%), which passes the limit of 3% that was set beforehand, as do its trends. Its mean signed error is -1.5%, and its largest is 0.49 eV. Its differences between related molecules are 6% off, and 62 of the 63 that are clearly not zero have the right sign. The other methods' mean errors are PBE0-D3(BJ) 2.0% on 52, r²SCAN-D4 2.6% on 52, B2GP-PLYP-D3(BJ) 1.4% on 52, CCSD(T) 0.7% on 52. Cases that ωB97M-V was probably fitted to don't count for it.", "On 16 measured thresholds of dissociative ionisation (of halomethanes, three hydrides and three carbonyls), ωB97M-V is off by a mean of 0.25 eV (2.1%), which passes the limit of 3% that was set beforehand, as do its trends. Its mean signed error is -2.1%, and its largest is 0.86 eV. Its differences between related molecules are 8% off, and 20 of the 21 that are clearly not zero have the right sign. The other methods' mean errors are PBE0-D3(BJ) 0.8% on 16, r²SCAN-D4 2.1% on 16, B2GP-PLYP-D3(BJ) 4.0% on 16, CCSD(T) 1.0% on 14.", "Vertical affinities and the other thresholds have no check of their own."], "check_of_the_search": "120 of these molecules, of up to 25 atoms, were drawn at random and calculated again from other starts, with twice the search. Of 63 main-group ones, 59 kept their ionisation energies and adiabatic affinity within 0.05 eV (about 0.5% of an ionisation energy), and in 1 a value changed by over 0.2 eV or only one search found the ion. Of 57 with a transition metal, 54 kept their ionisation energies and adiabatic affinity within 0.05 eV (about 0.5% of an ionisation energy), and in none a value changed by over 0.2 eV or only one search found the ion.", "check_in_a_second_code": "Psi4 1.11 repeated ωB97M-V's single points for 56 small molecules drawn at random, from its own first guess and with no search for the electronic state. Of 99 adiabatic ionisation energies and affinities, 88 agree within 0.02 eV (about 0.2% of an ionisation energy, or 1% of an affinity), and 9 differ by over 0.1 eV. In 8 of those Psi4's total energies are the higher, as they would be if it stopped in a higher state. The median difference is 0.3 meV. ", "ionisation": {"vertical_ionisation_energy": {"eV": {"ωB97M-V": 9.36, "PBE0-D3(BJ)": 9.13, "r²SCAN-D4": 8.85, "B2GP-PLYP-D3(BJ)": 9.36, "CCSD(T)": 9.45}, "agreement": "They agree on its sign, and span 0.60 eV (6% of ωB97M-V's).", "of_which_eV": {"spin–orbit": 0.0}}, "adiabatic_ionisation_energy": {"eV": {"ωB97M-V": 8.52, "PBE0-D3(BJ)": 8.28, "r²SCAN-D4": 8.08, "B2GP-PLYP-D3(BJ)": 8.48, "CCSD(T)": 8.61}, "agreement": "They agree on its sign, and span 0.53 eV (6% of ωB97M-V's).", "of_which_eV": {"zero-point": -0.04, "spin–orbit": 0.0}}, "the_ion's_relaxation_from_the_neutral's_structure_in_ωB97M-V_eV": -0.8, "the_orbital_that_is_emptied_in_ωB97M-V": {"percent_on": {"N 2p": 73, "H 1s": 13, "C 2p": 7, "N 2s": 6}, "rms_radius_Å": 1.4, "without_that_electron_it_is_a": "doublet"}}, "attachment": {"notes": ["At the neutral's structure, nHexNH2⁻ isn't bound in these calculations, so no vertical affinity is given.", "No form of nHexNH2⁻ was found that holds its electron and lies less than 1 eV above nHexNH2, in ωB97X-D3(BJ) and without zero-point energy."]}, "breaking": {"a_threshold_is": "The least energy that an electron has to bring, for two parts at rest in their lowest forms. An ion can appear later than that, since no barrier or rate of breaking is calculated, and attachment happens only at the molecule's resonances, which aren't calculated either. A negative threshold means that the step gives out energy. To break a bond into neutrals or an ion pair, an electron usually has to excite the molecule first, which can take several eV more than the energy given. Only the breaks that are listed were calculated, and another, such as one within a ligand or the loss of H2 or HX, may need less.", "breaks": [{"parts": [{"species": "CH3CH2CH2CH2CH2", "spins": {"CH3CH2CH2CH2CH2": "doublet", "CH3CH2CH2CH2CH2⁺": "singlet", "CH3CH2CH2CH2CH2⁻": "singlet"}, "in_ωB97M-V_eV": {"adiabatic ionisation energy, to CH3CH2CH2CH2CH2⁺ (rearranged)": 6.82, "adiabatic electron affinity": -0.02}, "notes": ["CH3CH2CH2CH2CH2⁺ has 1 stretched or broken C–H bond (2.05 Å) and 1 new C–H contact at a bonding distance (1.11 Å)."]}, {"species": "CH2NH2", "name": "aminomethyl radical", "spins": {"CH2NH2": "doublet", "CH2NH2⁺": "singlet", "CH2NH2⁻": "singlet"}, "in_ωB97M-V_eV": {"adiabatic ionisation energy": 6.24, "adiabatic electron affinity": -0.55}}], "thresholds": [{"bond dissociation energy at 0 K": "nHexNH2 → CH3CH2CH2CH2CH2 + CH2NH2", "eV": {"ωB97M-V": 3.44, "PBE0-D3(BJ)": 3.31, "r²SCAN-D4": 3.07, "B2GP-PLYP-D3(BJ)": 3.36, "CCSD(T)": 3.49}, "agreement": "They agree on its sign, and span 0.42 eV (12% of ωB97M-V's).", "of_which_eV": {"zero-point": -0.31, "spin–orbit": 0.0}}, {"dissociative ionisation": "e⁻ + nHexNH2 → CH3CH2CH2CH2CH2⁺ (rearranged) + CH2NH2 + 2 e⁻", "eV": {"ωB97M-V": 10.27, "PBE0-D3(BJ)": 10.2, "r²SCAN-D4": 10.02, "B2GP-PLYP-D3(BJ)": 10.26, "CCSD(T)": 10.46}, "of_which_eV": {"zero-point": -0.25, "spin–orbit": 0.0}}, {"dissociative ionisation": "e⁻ + nHexNH2 → CH3CH2CH2CH2CH2 + CH2NH2⁺ + 2 e⁻", "eV": {"ωB97M-V": 9.68, "PBE0-D3(BJ)": 9.7, "r²SCAN-D4": 9.53, "B2GP-PLYP-D3(BJ)": 9.61, "CCSD(T)": 9.72}, "of_which_eV": {"zero-point": -0.2, "spin–orbit": 0.0}}, {"dissociative attachment": "e⁻ + nHexNH2 → CH3CH2CH2CH2CH2⁻ + CH2NH2", "eV": {"ωB97M-V": 3.46, "PBE0-D3(BJ)": 3.48, "r²SCAN-D4": 3.26, "B2GP-PLYP-D3(BJ)": 3.47, "CCSD(T)": 3.47}, "agreement": "They agree on its sign, and span 0.22 eV (6% of ωB97M-V's).", "of_which_eV": {"zero-point": -0.35, "spin–orbit": 0.0}}, {"dissociative attachment": "e⁻ + nHexNH2 → CH3CH2CH2CH2CH2 + CH2NH2⁻", "eV": {"ωB97M-V": 3.99, "PBE0-D3(BJ)": 4.02, "r²SCAN-D4": 3.8, "B2GP-PLYP-D3(BJ)": 3.99, "CCSD(T)": 3.99}, "agreement": "They agree on its sign, and span 0.22 eV (6% of ωB97M-V's).", "of_which_eV": {"zero-point": -0.37, "spin–orbit": 0.0}}, {"ion pair": "e⁻ + nHexNH2 → CH3CH2CH2CH2CH2⁻ + CH2NH2⁺ + e⁻", "eV": {"ωB97M-V": 9.7, "PBE0-D3(BJ)": 9.87, "r²SCAN-D4": 9.72, "B2GP-PLYP-D3(BJ)": 9.72, "CCSD(T)": 9.7}, "agreement": "They agree on its sign, and span 0.17 eV (2% of ωB97M-V's).", "of_which_eV": {"zero-point": -0.23, "spin–orbit": 0.0}}]}, {"parts": [{"species": "CH3CH2CH2CH2CH2CH2", "spins": {"CH3CH2CH2CH2CH2CH2": "doublet", "CH3CH2CH2CH2CH2CH2⁺": "singlet", "CH3CH2CH2CH2CH2CH2⁻": "singlet"}, "in_ωB97M-V_eV": {"adiabatic ionisation energy, to CH3CH2CH2CH2CH2CH2⁺ (rearranged)": 6.76, "adiabatic electron affinity": 0.03}, "notes": ["CH3CH2CH2CH2CH2CH2⁺ has 1 stretched or broken C–H bond (2.06 Å) and 1 new C–H contact at a bonding distance (1.11 Å)."]}, {"species": "NH2", "name": "amino radical", "spins": {"NH2": "doublet", "NH2⁺": "triplet", "NH2⁻": "singlet"}, "in_ωB97M-V_eV": {"adiabatic ionisation energy": 11.11, "adiabatic electron affinity": 0.67}}], "thresholds": [{"bond dissociation energy at 0 K": "nHexNH2 → CH3CH2CH2CH2CH2CH2 + NH2", "eV": {"ωB97M-V": 3.63, "PBE0-D3(BJ)": 3.51, "r²SCAN-D4": 3.26, "B2GP-PLYP-D3(BJ)": 3.52, "CCSD(T)": 3.6}, "agreement": "They agree on its sign, and span 0.37 eV (10% of ωB97M-V's).", "of_which_eV": {"zero-point": -0.38, "spin–orbit": 0.0}}, {"dissociative ionisation": "e⁻ + nHexNH2 → CH3CH2CH2CH2CH2CH2⁺ (rearranged) + NH2 + 2 e⁻", "eV": {"ωB97M-V": 10.39, "PBE0-D3(BJ)": 10.33, "r²SCAN-D4": 10.15, "B2GP-PLYP-D3(BJ)": 10.36, "CCSD(T)": 10.51}, "of_which_eV": {"zero-point": -0.31, "spin–orbit": 0.0}}, {"dissociative ionisation": "e⁻ + nHexNH2 → CH3CH2CH2CH2CH2CH2 + NH2⁺ + 2 e⁻", "eV": {"ωB97M-V": 14.74, "PBE0-D3(BJ)": 14.61, "r²SCAN-D4": 14.34, "B2GP-PLYP-D3(BJ)": 14.6, "CCSD(T)": 14.73}, "of_which_eV": {"zero-point": -0.44, "spin–orbit": 0.0}}, {"dissociative attachment": "e⁻ + nHexNH2 → CH3CH2CH2CH2CH2CH2⁻ + NH2", "eV": {"ωB97M-V": 3.6, "PBE0-D3(BJ)": 3.62, "r²SCAN-D4": 3.38, "B2GP-PLYP-D3(BJ)": 3.57, "CCSD(T)": 3.53}, "agreement": "They agree on its sign, and span 0.24 eV (7% of ωB97M-V's).", "of_which_eV": {"zero-point": -0.42, "spin–orbit": 0.0}}, {"dissociative attachment": "e⁻ + nHexNH2 → CH3CH2CH2CH2CH2CH2 + NH2⁻", "eV": {"ωB97M-V": 2.96, "PBE0-D3(BJ)": 2.97, "r²SCAN-D4": 2.73, "B2GP-PLYP-D3(BJ)": 2.88, "CCSD(T)": 2.88}, "agreement": "They agree on its sign, and span 0.24 eV (8% of ωB97M-V's).", "of_which_eV": {"zero-point": -0.39, "spin–orbit": 0.0}}, {"ion pair": "e⁻ + nHexNH2 → CH3CH2CH2CH2CH2CH2⁺ (rearranged) + NH2⁻ + e⁻", "eV": {"ωB97M-V": 9.72, "PBE0-D3(BJ)": 9.79, "r²SCAN-D4": 9.62, "B2GP-PLYP-D3(BJ)": 9.72, "CCSD(T)": 9.78}, "agreement": "They agree on its sign, and span 0.17 eV (2% of ωB97M-V's).", "of_which_eV": {"zero-point": -0.32, "spin–orbit": 0.0}}]}, {"parts": [{"species": "CH3CH2CH2CH2CH2CH2NH", "spins": {"CH3CH2CH2CH2CH2CH2NH": "doublet", "CH3CH2CH2CH2CH2CH2NH⁺": "singlet", "CH3CH2CH2CH2CH2CH2NH⁻": "singlet"}, "in_ωB97M-V_eV": {"adiabatic ionisation energy, to CH3CH2CH2CH2CH2CH2NH⁺ (rearranged)": 5.07, "adiabatic electron affinity": 0.68}, "notes": ["CH3CH2CH2CH2CH2CH2NH⁺ has 1 stretched or broken C–H bond (2.01 Å) and 1 new N–H contact at a bonding distance (1.02 Å).", "In the search's def2-SVP, the lowest form with the neutral's bonds is a triplet 4.3 eV higher, which may not be a minimum."]}, {"species": "H", "name": "hydrogen atom", "spins": {"H": "doublet", "H⁺": "singlet", "H⁻": "singlet"}, "in_ωB97M-V_eV": {"adiabatic ionisation energy": 13.45, "adiabatic electron affinity": 0.76}}], "thresholds": [{"bond dissociation energy at 0 K": "nHexNH2 → CH3CH2CH2CH2CH2CH2NH + H", "eV": {"ωB97M-V": 4.21, "PBE0-D3(BJ)": 4.07, "r²SCAN-D4": 3.99, "B2GP-PLYP-D3(BJ)": 4.14, "CCSD(T)": 4.23}, "agreement": "They agree on its sign, and span 0.24 eV (6% of ωB97M-V's).", "of_which_eV": {"zero-point": -0.4, "spin–orbit": 0.0}}, {"dissociative ionisation": "e⁻ + nHexNH2 → CH3CH2CH2CH2CH2CH2NH⁺ (rearranged) + H + 2 e⁻", "eV": {"ωB97M-V": 9.28, "PBE0-D3(BJ)": 9.22, "r²SCAN-D4": 9.23, "B2GP-PLYP-D3(BJ)": 9.23, "CCSD(T)": 9.38}, "of_which_eV": {"zero-point": -0.28, "spin–orbit": 0.0}}, {"dissociative ionisation": "e⁻ + nHexNH2 → CH3CH2CH2CH2CH2CH2NH + H⁺ + 2 e⁻", "eV": {"ωB97M-V": 17.66, "PBE0-D3(BJ)": 17.71, "r²SCAN-D4": 17.6, "B2GP-PLYP-D3(BJ)": 17.72, "CCSD(T)": 17.83}, "of_which_eV": {"zero-point": -0.4, "spin–orbit": 0.0}}, {"dissociative attachment": "e⁻ + nHexNH2 → CH3CH2CH2CH2CH2CH2NH⁻ + H", "eV": {"ωB97M-V": 3.52, "PBE0-D3(BJ)": 3.52, "r²SCAN-D4": 3.43, "B2GP-PLYP-D3(BJ)": 3.5, "CCSD(T)": 3.49}, "agreement": "They agree on its sign, and span 0.09 eV (3% of ωB97M-V's).", "of_which_eV": {"zero-point": -0.46, "spin–orbit": 0.0}}, {"dissociative attachment": "e⁻ + nHexNH2 → CH3CH2CH2CH2CH2CH2NH + H⁻", "eV": {"ωB97M-V": 3.44, "PBE0-D3(BJ)": 3.48, "r²SCAN-D4": 3.32, "B2GP-PLYP-D3(BJ)": 3.64, "CCSD(T)": 3.51}, "agreement": "They agree on its sign, and span 0.32 eV (9% of ωB97M-V's).", "of_which_eV": {"zero-point": -0.4, "spin–orbit": 0.0}}, {"ion pair": "e⁻ + nHexNH2 → CH3CH2CH2CH2CH2CH2NH⁺ (rearranged) + H⁻ + e⁻", "eV": {"ωB97M-V": 8.52, "PBE0-D3(BJ)": 8.63, "r²SCAN-D4": 8.55, "B2GP-PLYP-D3(BJ)": 8.72, "CCSD(T)": 8.66}, "agreement": "They agree on its sign, and span 0.20 eV (2% of ωB97M-V's).", "of_which_eV": {"zero-point": -0.28, "spin–orbit": 0.0}}]}, {"parts": [{"species": "CH3CH2CH2CH2CH2CHNH2", "spins": {"CH3CH2CH2CH2CH2CHNH2": "doublet", "CH3CH2CH2CH2CH2CHNH2⁺": "singlet", "CH3CH2CH2CH2CH2CHNH2⁻": "singlet"}, "in_ωB97M-V_eV": {"adiabatic ionisation energy": 5.42, "adiabatic electron affinity": -0.29}}, {"species": "H", "name": "hydrogen atom", "spins": {"H": "doublet", "H⁺": "singlet", "H⁻": "singlet"}, "in_ωB97M-V_eV": {"adiabatic ionisation energy": 13.45, "adiabatic electron affinity": 0.76}}], "thresholds": [{"bond dissociation energy at 0 K": "nHexNH2 → CH3CH2CH2CH2CH2CHNH2 + H", "eV": {"ωB97M-V": 3.86, "PBE0-D3(BJ)": 3.7, "r²SCAN-D4": 3.65, "B2GP-PLYP-D3(BJ)": 3.8, "CCSD(T)": 3.92}, "agreement": "They agree on its sign, and span 0.27 eV (7% of ωB97M-V's).", "of_which_eV": {"zero-point": -0.38, "spin–orbit": 0.0}}, {"dissociative ionisation": "e⁻ + nHexNH2 → CH3CH2CH2CH2CH2CHNH2⁺ + H + 2 e⁻", "eV": {"ωB97M-V": 9.29, "PBE0-D3(BJ)": 9.23, "r²SCAN-D4": 9.24, "B2GP-PLYP-D3(BJ)": 9.26, "CCSD(T)": 9.39}, "of_which_eV": {"zero-point": -0.27, "spin–orbit": 0.0}}, {"dissociative ionisation": "e⁻ + nHexNH2 → CH3CH2CH2CH2CH2CHNH2 + H⁺ + 2 e⁻", "eV": {"ωB97M-V": 17.31, "PBE0-D3(BJ)": 17.34, "r²SCAN-D4": 17.25, "B2GP-PLYP-D3(BJ)": 17.37, "CCSD(T)": 17.52}, "of_which_eV": {"zero-point": -0.38, "spin–orbit": 0.0}}, {"dissociative attachment": "e⁻ + nHexNH2 → CH3CH2CH2CH2CH2CHNH2⁻ + H", "eV": {"ωB97M-V": 4.15, "PBE0-D3(BJ)": 4.12, "r²SCAN-D4": 4.05, "B2GP-PLYP-D3(BJ)": 4.14, "CCSD(T)": 4.13}, "agreement": "They agree on its sign, and span 0.10 eV (2% of ωB97M-V's).", "of_which_eV": {"zero-point": -0.46, "spin–orbit": 0.0}}, {"dissociative attachment": "e⁻ + nHexNH2 → CH3CH2CH2CH2CH2CHNH2 + H⁻", "eV": {"ωB97M-V": 3.1, "PBE0-D3(BJ)": 3.11, "r²SCAN-D4": 2.97, "B2GP-PLYP-D3(BJ)": 3.29, "CCSD(T)": 3.2}, "agreement": "They agree on its sign, and span 0.32 eV (10% of ωB97M-V's).", "of_which_eV": {"zero-point": -0.38, "spin–orbit": 0.0}}, {"ion pair": "e⁻ + nHexNH2 → CH3CH2CH2CH2CH2CHNH2⁺ + H⁻ + e⁻", "eV": {"ωB97M-V": 8.52, "PBE0-D3(BJ)": 8.64, "r²SCAN-D4": 8.57, "B2GP-PLYP-D3(BJ)": 8.75, "CCSD(T)": 8.67}, "agreement": "They agree on its sign, and span 0.23 eV (3% of ωB97M-V's).", "of_which_eV": {"zero-point": -0.27, "spin–orbit": 0.0}}]}, {"parts": [{"species": "NH2CH2CH2CH2CH2", "spins": {"NH2CH2CH2CH2CH2": "doublet", "NH2CH2CH2CH2CH2⁺": "singlet", "NH2CH2CH2CH2CH2⁻": "singlet"}, "in_ωB97M-V_eV": {"adiabatic ionisation energy, to NH2CH2CH2CH2CH2⁺ (rearranged)": 5.09, "adiabatic electron affinity": 0.24}, "notes": ["NH2CH2CH2CH2CH2⁺ has 1 stretched or broken C–H bond (2.89 Å) and 1 new C–H contact at a bonding distance (1.10 Å).", "In the search's def2-SVP, the lowest form with the neutral's bonds is a triplet 3.7 eV higher, which may not be a minimum."]}, {"species": "C2H5", "name": "ethyl radical", "spins": {"C2H5": "doublet", "C2H5⁺": "singlet", "C2H5⁻": "singlet"}, "in_ωB97M-V_eV": {"adiabatic ionisation energy": 7.99, "adiabatic electron affinity": -0.24}}], "thresholds": [{"bond dissociation energy at 0 K": "nHexNH2 → NH2CH2CH2CH2CH2 + C2H5", "eV": {"ωB97M-V": 3.73, "PBE0-D3(BJ)": 3.59, "r²SCAN-D4": 3.32, "B2GP-PLYP-D3(BJ)": 3.63, "CCSD(T)": 3.74}, "agreement": "They agree on its sign, and span 0.42 eV (11% of ωB97M-V's).", "of_which_eV": {"zero-point": -0.35, "spin–orbit": 0.0}}, {"dissociative ionisation": "e⁻ + nHexNH2 → NH2CH2CH2CH2CH2⁺ (rearranged) + C2H5 + 2 e⁻", "eV": {"ωB97M-V": 8.82, "PBE0-D3(BJ)": 8.77, "r²SCAN-D4": 8.58, "B2GP-PLYP-D3(BJ)": 8.74, "CCSD(T)": 8.92}, "of_which_eV": {"zero-point": -0.22, "spin–orbit": 0.0}}, {"dissociative ionisation": "e⁻ + nHexNH2 → NH2CH2CH2CH2CH2 + C2H5⁺ + 2 e⁻", "eV": {"ωB97M-V": 11.72, "PBE0-D3(BJ)": 11.76, "r²SCAN-D4": 11.61, "B2GP-PLYP-D3(BJ)": 11.72, "CCSD(T)": 11.83}, "of_which_eV": {"zero-point": -0.32, "spin–orbit": 0.0}}, {"dissociative attachment": "e⁻ + nHexNH2 → NH2CH2CH2CH2CH2⁻ + C2H5", "eV": {"ωB97M-V": 3.49, "PBE0-D3(BJ)": 3.47, "r²SCAN-D4": 3.24, "B2GP-PLYP-D3(BJ)": 3.49, "CCSD(T)": 3.49}, "agreement": "They agree on its sign, and span 0.25 eV (7% of ωB97M-V's).", "of_which_eV": {"zero-point": -0.39, "spin–orbit": 0.0}}, {"dissociative attachment": "e⁻ + nHexNH2 → NH2CH2CH2CH2CH2 + C2H5⁻", "eV": {"ωB97M-V": 3.97, "PBE0-D3(BJ)": 3.98, "r²SCAN-D4": 3.76, "B2GP-PLYP-D3(BJ)": 3.97, "CCSD(T)": 3.97}, "agreement": "They agree on its sign, and span 0.22 eV (6% of ωB97M-V's).", "of_which_eV": {"zero-point": -0.39, "spin–orbit": 0.0}}, {"ion pair": "e⁻ + nHexNH2 → NH2CH2CH2CH2CH2⁺ (rearranged) + C2H5⁻ + e⁻", "eV": {"ωB97M-V": 9.06, "PBE0-D3(BJ)": 9.16, "r²SCAN-D4": 9.02, "B2GP-PLYP-D3(BJ)": 9.08, "CCSD(T)": 9.15}, "agreement": "They agree on its sign, and span 0.14 eV (2% of ωB97M-V's).", "of_which_eV": {"zero-point": -0.25, "spin–orbit": 0.0}}]}], "notes": ["In ωB97M-V the lowest dissociative ionisation here is e⁻ + nHexNH2 → NH2CH2CH2CH2CH2⁺ (rearranged) + C2H5 + 2 e⁻, at 8.82 eV. It's the lowest in the other methods too.", "Of the thresholds given, the lowest whose ion keeps its own bonds is e⁻ + nHexNH2 → CH3CH2CH2CH2CH2CHNH2⁺ + H + 2 e⁻, at 9.29 eV.", "In ωB97M-V the lowest dissociative attachment here is e⁻ + nHexNH2 → CH3CH2CH2CH2CH2CH2 + NH2⁻, at 2.96 eV. It's the lowest in the other methods too."]}, "structures": [{"species": "nHexNH2", "spin": "singlet", "starts_relaxed": {"by the learned potential": 40, "by DFT": 3}, "in_ωB97X-D3(BJ)": {"parts": [{"part": "CH3", "count": 1, "distances_Å": {"C–H": [1.102, 1.103, 1.103]}, "Hirshfeld_charge_e": 0.0}, {"part": "CH2", "count": 4, "distances_Å": {"C–C": 1.528, "C–H": [1.105, 1.105]}, "Hirshfeld_charge_e": 0.0}, {"part": "CH2", "count": 1, "distances_Å": {"C–C": 1.525, "C–H": [1.103, 1.11]}, "Hirshfeld_charge_e": 0.04}, {"part": "NH2", "count": 1, "distances_Å": {"C–N": 1.464, "N–H": [1.013, 1.014]}, "Hirshfeld_charge_e": -0.05}], "zero_point_energy_eV": 5.668, "atoms_Å": "C 0.000 0.000 0.000; C 1.409 0.128 -0.576; C 2.503 -0.268 0.417; C 3.917 -0.143 -0.150; C 5.006 -0.546 0.844; C 6.416 -0.417 0.278; N 7.411 -0.848 1.262; H -0.767 0.291 -0.735; H -0.209 -1.037 0.310; H -0.126 0.642 0.888; H 1.582 1.167 -0.909; H 1.499 -0.498 -1.481; H 2.334 -1.309 0.751; H 2.416 0.357 1.325; H 4.085 0.898 -0.482; H 4.001 -0.768 -1.058; H 4.853 -1.587 1.175; H 4.922 0.081 1.751; H 6.512 -1.068 -0.608; H 6.570 0.623 -0.078; H 8.348 -0.789 0.880; H 7.387 -0.244 2.077"}}, {"species": "nHexNH2⁺", "spin": "doublet", "⟨S²⟩_in_ωB97M-V": 0.76, "starts_relaxed": {"by the learned potential": 68, "by DFT": 3}, "in_ωB97X-D3(BJ)": {"parts": [{"part": "CH3", "count": 1, "distances_Å": {"C–H": [1.1, 1.102, 1.102]}, "Hirshfeld_charge_e": 0.04, "Hirshfeld_spin": 0.0}, {"part": "CH2", "count": 2, "distances_Å": {"C–C": 1.527, "C–H": [1.104, 1.104]}, "Hirshfeld_charge_e": 0.03, "Hirshfeld_spin": 0.01}, {"part": "CH2", "count": 1, "distances_Å": {"C–C": 1.534, "C–H": [1.103, 1.103]}, "Hirshfeld_charge_e": 0.05, "Hirshfeld_spin": 0.03}, {"part": "CH2", "count": 1, "distances_Å": {"C–C": 1.528, "C–H": [1.101, 1.101]}, "Hirshfeld_charge_e": 0.11, "Hirshfeld_spin": 0.14}, {"part": "CH2", "count": 1, "distances_Å": {"C–C": 1.608, "C–H": [1.099, 1.099]}, "Hirshfeld_charge_e": 0.24, "Hirshfeld_spin": 0.13}, {"part": "NH2", "count": 1, "distances_Å": {"C–N": 1.398, "N–H": [1.019, 1.019]}, "Hirshfeld_charge_e": 0.5, "Hirshfeld_spin": 0.67}], "zero_point_energy_eV": 5.626, "atoms_Å": "C 0.000 0.000 0.000; C 1.519 -0.155 -0.039; C 2.135 -0.214 1.363; C 3.660 -0.371 1.315; C 4.233 -0.425 2.730; C 5.830 -0.590 2.631; N 6.344 -0.640 3.930; H -0.418 0.040 -1.017; H -0.475 -0.845 0.524; H -0.294 0.927 0.519; H 1.968 0.684 -0.597; H 1.788 -1.072 -0.591; H 1.695 -1.056 1.925; H 1.875 0.704 1.919; H 4.105 0.473 0.762; H 3.924 -1.291 0.767; H 3.836 -1.282 3.296; H 4.020 0.497 3.291; H 6.031 -1.532 2.101; H 6.219 0.287 2.096; H 6.392 -1.515 4.450; H 6.569 0.209 4.446"}}], "run_times": ["search over shapes, conformers and spins, with the learned potential OrbMol-v2, 7 runs (6 to 22 atoms): 18 to 118 s each on 4 vCPUs (AMD EPYC).", "ωB97X-D3(BJ) relaxations of a neutral species, with its vibrations, and its single points in four functionals and with spin–orbit coupling, and its ions at that structure, its Hartree–Fock orbitals and its dipole in small fields, in PySCF, 4 runs (19 to 22 atoms): 615 to 1,143 s each on 8 vCPUs (AMD EPYC).", "CCSD(T) in a quadruple-zeta basis, in PySCF, 19 runs (19 to 22 atoms): 222 to 7,506 s each on 16 vCPUs (AMD EPYC, Intel Xeon).", "search over the ions' shapes, conformers and spins, with the learned potential OrbMol-v2, 9 runs (3 to 22 atoms): 16 to 375 s each on 4 vCPUs (AMD EPYC).", "ωB97X-D3(BJ) relaxations of a cation, with its vibrations, and its single points in four functionals and with spin–orbit coupling, in PySCF, 4 runs (19 to 22 atoms): 476 to 1,133 s each on 8 vCPUs (AMD EPYC).", "ωB97X-D3(BJ) relaxations of an anion, in PySCF (22 atoms): 122 s on 8 vCPUs (AMD EPYC).", "ωB97X-D3(BJ) relaxations of a neutral species, with its vibrations, and its single points in four functionals and with spin–orbit coupling, and its ions at that structure, its Hartree–Fock orbitals and its dipole in small fields, in PySCF, 6 runs (1 to 16 atoms): 6 to 612 s each on 4 vCPUs (AMD EPYC).", "CCSD(T) in a quadruple-zeta basis, in PySCF, 10 runs (15 to 16 atoms): 147 to 1,090 s each on 8 vCPUs (AMD EPYC, Intel Xeon).", "ωB97X-D3(BJ) relaxations of a cation, with its vibrations, and its single points in four functionals and with spin–orbit coupling, in PySCF, 6 runs (1 to 16 atoms): 4 to 622 s each on 4 vCPUs (AMD EPYC).", "ωB97X-D3(BJ) relaxations of an anion, with its vibrations, and its single points in four functionals and with spin–orbit coupling, in PySCF, 6 runs (1 to 16 atoms): 4 to 588 s each on 4 vCPUs (AMD EPYC, Intel Xeon).", "CCSD(T) in a quadruple-zeta basis, in PySCF, 12 runs (1 to 7 atoms): 4 to 39 s each on 4 vCPUs (AMD EPYC).", "ωB97X-D3(BJ) relaxations of an anion, with its vibrations, and its single points in four functionals and with spin–orbit coupling, in PySCF, 3 runs (19 to 21 atoms): 508 to 770 s each on 8 vCPUs (AMD EPYC, Intel Xeon)."]}